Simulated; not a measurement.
{"formula": "La6Ga2Al", "space_group": "Immm", "property": "Bader charges", "method": {"name": "r²SCAN, with Bader's analysis of the density", "program": "our DFT code", "known_error": "In our tests on over 100 crystals, our DFT code's and VASP's mean charges of an element differed by 0.01 e in the median, and by about 0.3 e at most, in perchlorates, where our DFT code's match a calculation with all the electrons."}, "notes": ["Sites are numbered by element in the order of the structure's list, and are given only where an element's atoms differ by 0.05 e or more.", "A Bader charge is not an oxidation state: in a salt it's usually smaller, and in an alloy it also counts how the atoms share the space.", "Our own script averages the atoms' charges, and gives any maximum of the density on a bond between two like atoms of a non-metal or metalloid to those atoms.", "Electrons between the atoms, as in an electride, count as an atom's unless the density has a maximum there."], "caution": "The crystal's structure or ground state is in some doubt; see the notes after the results.", "values": {"mean_charges_e": {"La": 0.83, "Ga": -1.57, "Al": -1.84}, "charges_of_unlike_sites_e": {"La1": 0.67, "La2": 0.91, "La3": 0.92, "Al1": -2.0, "Al2": -1.68}, "mean_basin_volumes_Å3": {"La": 31.0, "Ga": 30.3, "Al": 41.1}}, "structure": {"cell": {"a": 10.138, "b": 10.382, "c": 10.929}, "sites": [["La", "8l", 0, 0.306, 0.2496], ["La", "8m", 0.2031, 0, 0.1694], ["La", "8n", 0.272, 0.3272, 0], ["Ga", "4g", 0, 0.1569, 0], ["Ga", "4i", 0, 0, 0.3814], ["Al", "2b", 0, 0.5, 0.5], ["Al", "2d", 0.5, 0, 0.5]], "relaxed_in": "r²SCAN", "starting_structure": "a calculated one from the Alexandria database"}, "ground_state": {"method": "r²SCAN", "program": "our DFT code", "energy_above_hull_meV_per_atom": 49, "magnetic_order": "ferromagnetic", "kind_of_order_is_decided_in_this_method": false}, "notes_on_the_results": {"notes": ["The remaining notes are on the crystal's structure and ground state.", "The magnetic order is undecided, since the lowest states are too close to rank with confidence. DFT often gives a metal weak moments that the real one lacks, so this one's may not be real."]}, "run_times": {"this_property": ["Our DFT code, r²SCAN single point with Bader charges (18 atoms, 192 k-points, spin-polarised): 90 s on 16 vCPUs (AMD EPYC)."]}}